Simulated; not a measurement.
{"fragment": "Mo(PF3)3", "formula": "MoP3F9", "face": "Mo₃Si(110)", "about": "Part of a network of reactions for the thermal atomic layer deposition of Mo3Si on itself. The slab was cut from the crystal at rev-vdW-DF2's lattice (a = 4.891 Å), and is 6.7 Å thick, with its lowest 44% of atoms held and Si outermost. In rev-vdW-DF2 it had the lowest surface energy of 15 endings of 5 low-index faces that aren't polar, each in its smallest cell, at chemical potentials midway between those of the film's equilibria with its two neighbouring solids. In rev-vdW-DF2's tests of this slab with Cl, CO and an adatom, a finer k-mesh than the energies' moved an energy of adsorption by up to 0.008 eV (0.5%), a wider cell (where the site was the same) by 0.005 eV (0.3%), and more held layers by 0.05 eV (3.1%), where the percentages are of those energies' mean size.", "method": "Plane-wave PAW DFT. rev-vdW-DF2 made the structures and vibrations, from starts that learned potentials proposed, and r²SCAN+rVV10, optB88-vdW and RPBE are single points on those structures. optB88-vdW is close kin to rev-vdW-DF2, so their agreement shows little, and RPBE has no dispersion, so it binds large fragments too weakly. A star marks what is adsorbed. Each fragment is alone in its cell on a clean face, where a film that grows is crowded and rough. Energies are electronic, with no zero-point energy unless they say so. The slab is Mo72Si36, with its lowest 48 atoms held, in a cell of 2.03 nm² by 25 Å, with a dipole correction. Its k-mesh is 2×2 shifted for structures and 2×2 shifted for energies, which are extrapolated from a Gaussian smearing of 0.2 eV. Each energy had a search for lower electronic states. rev-vdW-DF2's also tested for a magnet, and the other methods have spin only where it found one. Free molecules and solids were relaxed in rev-vdW-DF2 too, in cells and meshes of their own, and each method has one cutoff for them and the slab. Atoms count as bonded within 1.22 times the sum of their covalent radii plus 0.1 Å, and hollows of different stacking aren't told apart. Wavenumbers are with the slab held still, so by the reduced mass the stretch of a bond to one of its atoms is too low, by up to about half where that atom is much the lighter.", "search": "The learned potential PET-MAD relaxed 112 starts, which were made by docking it at random sites. It then tried 96 changes to the lowest. Another learned potential relaxed 144 more starts. DFT relaxed 2 of the proposed structures.", "known_errors": ["Against 9 binding energies of H, O and small molecules on Ru, Rh and Ir, derived from measurements, the mean absolute error was 0.33 eV (29% of the mean size) in rev-vdW-DF2, 0.49 (43%) in r²SCAN+rVV10, 0.33 (29%) in optB88-vdW and 0.29 (25%) in RPBE. In rev-vdW-DF2, all of them were too strong. RPBE's error is mostly that of NH₃ and two alkanes, which it binds too weakly or not at all. In rev-vdW-DF2, 7 differences between them of over 0.2 eV (0.61 on average) were 25% off, and 100% had the right sign. So rev-vdW-DF2 missed our pass mark (0.2 eV and 25%, with differences under 50% off and 85% right in sign). Trends between faces are barely tested. No measured case had a halogen, a precursor or a large ligand, or was on Mo or a compound.", "In all 26 whole reactions that were checked against tabulated enthalpies (of metal halides, carbonyls and RuO₄), all four methods put the way from the gaseous precursor to the film too far uphill, by a mean 1.6 to 1.9 eV a molecule (47% to 57% of the mean size). Their spread doesn't show this error, and how it's shared among the steps is unknown.", "A random 75 early fragments were searched again, about three times as hard and from another seed. In rev-vdW-DF2 that found a state over 0.1 eV lower (3% of a mean formation energy) in 6 of them, by at most 0.8 eV. The larger ones among them had had about 50 to 65 starts on PET-MAD, where later ones have 112."], "first_starts_that_became_something_else_on_PET-MAD": {"Mo(PF2)(PF3)2* + F*": 19, "Mo(PF2)2F(PF3)* + F*": 11, "Mo(PF2)F(PF3)2*": 6, "Mo(PF2)2(PF3)* + 2 F*": 4, "others": 26}, "formation_energy_eV": {"reaction": "Mo(solid) + 9 HF(g) + 3 PH3(g) → Mo(PF3)3* + 9 H2(g)", "rev-vdW-DF2": -7.48, "r²SCAN+rVV10": -8.31, "optB88-vdW": -7.94, "RPBE": -4.51, "range": "3.80 eV, 54% of their mean size (0.83 eV without RPBE)", "signs": "agree"}, "in_rev-vdW-DF2": {"bonded": "Mo to 3 Mo and 3 Si", "bonds_to_the_slab_Å": {"Mo1–Si(s)": [2.61, 2.92, 2.92], "Mo1–Mo(s)": [2.73, 3.08, 3.08]}, "own_bonds_Å": {"Mo1–P3": 2.32, "F2–P3": 1.58, "P3–F4": 1.63, "P3–F5": 1.59, "Mo1–P7": 2.32, "F6–P7": 1.58, "P7–F8": 1.63, "P7–F9": 1.59, "Mo1–P11": 2.33, "F10–P11": 1.59, "P11–F12": 1.59, "P11–F13": 1.59}, "bader_charge_e": -0.32, "bader_charges_e": {"Mo1": 0.45, "F2": -0.79, "P3": 2.14, "F4": -0.82, "F5": -0.8, "F6": -0.79, "P7": 2.14, "F8": -0.82, "F9": -0.8, "F10": -0.81, "P11": 2.18, "F12": -0.81, "F13": -0.79}, "work_function_eV": {"clean": 4.7, "with_it": 5.11}, "d_band_centre_of_the_bonded_atoms_when_clean_eV": -0.36, "largest_move_of_a_slab_atom_Å": 0.11, "wavenumbers_cm-1": "25 35 43 45 54 63 73 76 85 89 118 130 191 199 199 207 218 220 279 283 302 343 345 357 359 370 376 482 483 492 671 676 775 781 790 799 801 804 852", "structure_Å": "Mo1 0.00 0.00 1.22; F2 -1.90 0.80 3.95; P3 -1.48 1.26 2.49; F4 -3.01 1.55 2.00; F5 -1.17 2.77 2.87; F6 -0.98 -1.81 3.95; P7 -0.36 -1.91 2.50; F8 -1.36 -3.10 2.01; F9 0.83 -2.88 2.88; F10 2.98 -0.20 2.96; P11 1.59 0.57 2.83; F12 2.18 2.04 2.96; F13 1.17 0.42 4.35; Mo(s) -0.11 -1.35 -1.54; Mo(s) -0.94 0.98 -1.54; Mo(s) 1.91 0.67 -0.61; Si(s) 1.96 -1.83 0.06; Si(s) 0.37 2.65 0.06; Si(s) -2.20 -0.78 0.05"}, "run_times": ["a search for a fragment's poses with the learned potential PET-MAD (121 atoms): 1,451 s on 16 vCPUs (AMD EPYC).", "relaxations with a learned potential, and not DFT (121 atoms): 40 s on one shared H100.", "rev-vdW-DF2 relaxation of a slab, 3 runs (108 to 121 atoms): 55 to 751 s each on 16 vCPUs (AMD EPYC).", "rev-vdW-DF2 single point on a slab, with a search for lower electronic states, 3 runs (108 to 121 atoms): 33 to 359 s each on 16 vCPUs (AMD EPYC).", "r²SCAN+rVV10 single point on a slab, with a search for lower electronic states, 2 runs (108 to 121 atoms): 122 to 183 s each on 16 vCPUs (AMD EPYC).", "optB88-vdW single point on a slab, with a search for lower electronic states, 2 runs (108 to 121 atoms): 48 to 53 s each on 16 vCPUs (AMD EPYC).", "RPBE single point on a slab, with a search for lower electronic states, 2 runs (108 to 121 atoms): 31 to 66 s each on 16 vCPUs (AMD EPYC).", "rev-vdW-DF2 force constants of an adsorbate by finite differences in the DFT code, 3 runs (121 atoms): 607 to 1,738 s each on 16 vCPUs (AMD EPYC)."]}